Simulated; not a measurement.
{"formula": "Si3N4", "space_group": "P6_3/m", "property": "point defect", "of": {"defect": "interstitial Ta"}, "method": {"name": "r²SCAN supercell at one k-point, searched from several starting structures in PBEsol, relaxed in VASP, given its energies by single points in our DFT code, corrected for its size, and set against HSE06's band edges, with VASP's changes of energy in a larger supercell of 168 atoms", "program": "VASP 6.6.1 for the supercells' structures, with our DFT code for their energies, our DFT code for the band edges and the permittivity, and pydefect 0.10.1 for the correction", "known_error": "Twenty-nine levels of Ti to Cu, nearly all in tetrahedral semiconductors, were 0.2 eV from measured ones on average, but both in gaps of over 3.5 eV were 0.8 too high; formation energies were 0.5 eV off for Schottky and Frenkel pairs, nearly all in halides, and a like calculation of neutral oxygen vacancies was 0.8 eV off; those tests had no larger supercell and no 4d or 5d guest. All those tests but the oxygen vacancies' had VASP's energies for the supercells, and not our DFT code's. The cells weren't relaxed again in our DFT code, which would usually change the energies only slightly. A capture's relaxation and emission peak are more sensitive to that."}, "notes": ["N₂ is taken as no richer than at 1000 K and 1 bar, and all else is at 0 K.", "Spin–orbit coupling is left out, though it is strong in the 5d shell of Ta, so any level or spin that involves that shell is less sure.", "The remaining notes are on the crystal's structure and ground state.", "The gap in r²SCAN is typically 20 to 30% too narrow, by our tests."], "caution": "Some of these results are doubtful; see the notes after them.", "values": {"host_band_gap_eV": 5.77, "stable_charges": [4, 3, 2, 1, 0, -1], "transition_levels": [{"charges": "+4/+3", "above_valence_band_eV": 0.04, "below_conduction_band_eV": 5.73}, {"charges": "+3/+2", "above_valence_band_eV": 0.73, "below_conduction_band_eV": 5.04}, {"charges": "+2/+1", "above_valence_band_eV": 3.14, "below_conduction_band_eV": 2.63}, {"charges": "+1/0", "above_valence_band_eV": 3.69, "below_conduction_band_eV": 2.08}, {"charges": "0/-1", "above_valence_band_eV": 5.18, "below_conduction_band_eV": 0.59}], "formation_energy_with_fermi_level_at_valence_band_top_eV": {"+5": 1.04, "+4": 0.18, "+3": 0.22, "+2": 0.95, "+1": 4.08, "0": 7.78, "-1": 12.96, "-2": 19.34}, "formation_energy_with_fermi_level_in_mid_gap_eV": 6.72, "growth_for_these_energies": {"favours_the_defect": "most", "chemical_potentials_from_elements_at_0_K_eV": {"Ta": -0.8}, "in_equilibrium_with": ["solid TaN from the Materials Project", "solid Ta₅Si₃ from the Materials Project"]}, "unpaired_electrons": {"+4": 1, "+3": 2, "+2": 3, "+1": 2, "0": 1, "-1": 0}}, "structure": {"cell": {"a": 7.606, "c": 2.906}, "sites": [["Si", "6h", 0.1755, 0.4061, 0.25], ["N", "2c", "1/3", "2/3", 0.25], ["N", "6h", 0.3303, 0.2991, 0.25]], "relaxed_in": "r²SCAN", "starting_structure": "a measured one from the Crystallography Open Database"}, "ground_state": {"method": "r²SCAN", "program": "our DFT code", "energy_above_hull_meV_per_atom": 0, "magnetic_order": "none"}, "notes_on_the_results": {"notes": ["Charges from +5 to −3 were calculated, in a supercell of 84 atoms whose images lie 9.6 Å apart. There, at one mean-value k-point, away from Γ, VASP relaxed 26 defect structures with PBEsol, and then, with r²SCAN, the best at each charge that the defect held. A relaxation stops, often at its first step in the second functional, once it is predicted to gain under 4 meV more in the first or 8 meV in the second, and that gain is counted. One that runs out of steps may have up to 50 meV left. The size correction (after Kumagai and Oba) uses a static permittivity of 7.7.", "Aligned by the mean electrostatic potential, HSE06's valence-band top lies 0.68 eV below r²SCAN's, and its conduction-band bottom 0.11 eV above r²SCAN's, whose gap is 4.98 eV with the supercell's settings. Unless it is said below, a deep level stays put while those edges move, so its depth changes by that edge's shift.", "The formation energies and levels are from single points in our DFT code with r²SCAN, at the same k-point, on the structures that VASP relaxed: the perfect cell's and the defect's at charges of +5, +4, +3, +2, +1, 0, −1, −2 and −3. The elements' energies are our DFT code's too, as the chemical potentials are. The structures, the spins, the orbitals that decide which states count, the changes in the larger supercell and the relaxation that follows a capture are VASP's. So are r²SCAN's own gap and band edges above, and the energy by which the perfect crystal traps a carrier, which therefore compares only roughly with the energies here.", "With r²SCAN, VASP also relaxed the states that are stable or nearly so in a larger supercell, of 168 atoms whose images lie 13.2 Å apart, and corrected them likewise. That changed their energies by 0.00 eV at +4, +0.12 eV at +3, +0.09 eV at +2, +0.01 eV at +1, 0.00 eV at 0 and 0.00 eV at −1. The results include those changes, while the structures, the relaxation that follows a capture and any other state's energy are the first cell's. Counting from the valence-band top, the first cell alone gave (+3/+2) at 0.76 eV; (+2/+1) at 3.21 eV; (+1/0) at 3.71 eV; (0/−1) at 5.17 eV. A still larger cell might move (+4/+3) by up to as much again, either way.", "At a charge of +3, with two unpaired electrons and 92% of the atoms' spin on one Ta, it has 6 N at 2.36 Å and 6 Si at 2.87 Å. At a charge of +2, with three unpaired electrons and 89% of the atoms' spin on one Ta, it has 6 N at 2.39 Å and 6 Si at 2.85 Å. At a charge of +4, with one unpaired electron and 91% of the atoms' spin on one Ta, it has 9 N at 2.25 to 2.67 Å. At a charge of +1, with two unpaired electrons and 89% of the atoms' spin on one Ta, it has 6 N at 2.42 Å and 6 Si at 2.78 to 2.84 Å. At a charge of 0, with one unpaired electron and 90% of the atoms' spin on one Ta, it has 6 N at 2.45 Å and 6 Si at 2.76 Å.", "From its element at 0 K, whatever else that would form, it costs 0.80 eV less.", "No figures are given for its capture of a hole at a charge of +1, since this study doesn't settle them.", "Where Ta has a partly filled d or f shell, its levels are less sure, since r²SCAN misplaces such a shell. That near the valence-band top, and at so high a charge, (+4/+3) may not lie in the gap at all, given the error of the correction for the cell's size.", "With the Fermi level at the valence-band top, the formation energy is 26.17 eV at a charge of −3. By these runs that charge is never stable, and in a larger cell the defect may not keep it.", "At a charge of +5 and −2, where it isn't stable, the last carriers may be the band's own, which only so small a cell holds near the defect. The size correction reaches 7.1 eV in the first supercell, so the energy at a charge of +5, +4 and +3 is less sure. The level (+4/+3) lies inside r²SCAN's own valence band, and would leave the gap if it moved with that edge to HSE06's. By this method, the last hole at a charge of +4 is bound hardly more deeply, if at all, than one that traps itself in the perfect crystal, which gains 0.16 eV with its self-interaction avoided. So it may belong or pass to the host, and that charge may not be stable. Its structure at a charge of −1 isn't described here, and may differ by bonds that are broken or made. Each charge's spin was chosen at a k-point that splits degenerate levels, and in PBEsol unless another came close there, so a higher one may be the true one. Only its likeliest places were calculated, so a lower one may have been missed. Only the nearest neighbours are listed, so longer bonds may be left out. HSE06 often makes so wide a gap too narrow, by a few tenths of an eV or, in the widest, by over 2 eV, so levels may lie further from one edge or both than is given, and one just inside the true gap may be missed. The edges' error also passes into the formation energies of charged states, and of those with a shallow or localised carrier.", "The functionals r²SCAN, HSE06 and DD-RSH-CAM agree that this defect can turn positive (a donor level) or negative (an acceptor level), but not on its charges: in r²SCAN and DD-RSH-CAM it is stable at a charge of +4, +3, +2, +1, 0 and −1; in HSE06 at +3, +2, +1, 0 and −1. A level counts here however deep it is, and needn't dope the crystal. Of the levels that can be compared, (+3/+2) differs most: r²SCAN, HSE06 and DD-RSH-CAM put it 13%, 11% and 18% of the way up their gaps, and differ by 7% of the gap. These results aren't independent: each hybrid starts from r²SCAN's structures and spins and tries no other charge, and r²SCAN takes HSE06's band edges. The programs differ too, since r²SCAN's energies are our DFT code's and a hybrid's are VASP's, which can account for part of any disagreement. In r²SCAN, the two programs put this defect's levels up to 0.03 eV apart, or 0.5% of the gap."]}, "run_times": {"this_property": ["Our DFT code, r²SCAN single point, 11 runs: from 5 s (14 atoms, 72 k-points) to 54 s (85 atoms, 1 k-point, spin-polarised, charged cell) on 4 vCPUs, summing to 5.8 min.", "Our DFT code, HSE06 single point with band energies (14 atoms, 63 k-points, bands at 6 k-points): 34 s on 16 vCPUs (AMD EPYC).", "Our DFT code, r²SCAN single point with band energies (14 atoms, 160 k-points, bands at 4 k-points): 6 s on 4 vCPUs (AMD EPYC).", "Our DFT code, r²SCAN DFPT Γ-point phonons, permittivity and Born charges with their ground state (14 atoms, 72 k-points, further k-points of its own for the field's response): 18 s on 16 vCPUs (AMD EPYC).", "pydefect, finite-size charge corrections, 40 runs: 2 to 4 s each on 4 vCPUs, summing to 1.9 min.", "Its runs, timed or not, include those on the perfect crystal, and any on an element, but not those behind its hull of competing phases."]}}